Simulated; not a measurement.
{"formula": "Ag2InGaS4", "space_group": "I-4", "property": "point defect", "of": {"defect": "Ag vacancy", "site": ["Ag", "2c", 0, 0.5, 0.25]}, "method": {"name": "HSE06 supercell at one k-point, with the atoms held where r²SCAN left them after a search in PBEsol, and corrected for its size", "program": "VASP 6.6.1, with our DFT code for the band gap and the permittivities, and pydefect 0.10.1 for the correction", "known_error": "This sort of defect wasn't checked systematically, but donors' levels deeper than 0.1 eV were 0.3 eV from measured ones on average, and anion vacancies' 0.5 eV."}, "notes": ["Charges from +1 to −1 were calculated, in a supercell of 48 atoms whose images lie 10.7 Å apart. There, at one mean-value k-point, away from Γ, VASP relaxed nine defect structures with PBEsol, and then, with r²SCAN, the best at each charge that the defect held. A relaxation stops, often at its first step in the second functional, once it is predicted to gain under 4 meV more in the first or 8 meV in the second, and that gain is counted. One that runs out of steps may have up to 50 meV left. The size correction (after Kumagai and Oba) uses a static permittivity of 9.3 to 9.5 by axis. Of two sites it is on the one that is lowest at a charge of −1, by 0.06 eV in PBEsol. Its other charges were started only there, and on another site its levels may differ.", "A shallow level's depth isn't the hybrid's own, since the model takes its mass and permittivity from the study in r²SCAN.", "The remaining notes are on the crystal's structure and ground state.", "r²SCAN puts Cu's and Ag's filled d levels too high, so such a compound's gap is typically 0.6 to 1.1 eV too narrow, and can close."], "caution": "Some of these results are doubtful; see the notes after them.", "structure": {"cell": {"a": 5.823, "c": 10.873}, "sites": [["Ag", "2a", 0, 0, 0], ["Ag", "2c", 0, 0.5, 0.25], ["In", "2b", 0, 0, 0.5], ["Ga", "2d", 0, 0.5, 0.75], ["S", "8g", 0.2244, 0.2653, 0.6316]], "relaxed_in": "r²SCAN", "starting_structure": "a calculated one from the Materials Project"}, "values": {"host_band_gap_eV": 1.83, "stable_charges": [0, -1], "transition_levels": [{"charges": "0/-1", "above_valence_band_eV": 0.1, "below_conduction_band_eV": 1.73, "kind": "shallow acceptor"}]}, "ground_state": {"method": "r²SCAN", "program": "our DFT code", "energy_above_hull_meV_per_atom": 0, "magnetic_order": "none"}, "notes_on_the_results": {"notes": ["VASP then ran HSE06 on three of the defect's structures and on the perfect cell, with the atoms held. Those are the states that were stable in r²SCAN or might become so, and the hybrid hasn't tested any other charge. The valence-band top is the perfect cell's highest level, moved by r²SCAN's step from its k-point to the true top, and the gap of 1.8 eV is HSE06's by our DFT code.", "As the Fermi level rises through the gap, the defect's charge goes from 0 to −1. (0/−1) is shallow: no deeper state of its hole was found, and a hydrogen-like model with a calculated band mass of 0.66 free-electron masses binds it by roughly 0.1 eV. No positive state was found to be stable in the gap (though the crossing (+1/−1) lies only 0.07 eV inside the valence band).", "Counting from the valence-band top, the study from r²SCAN's energies, in the same gap, has (0/−1) shallow, about 0.1 eV from the valence-band top by a hydrogen-like model.", "At a charge of −1, its 4 nearest S (at first 2.57 Å away) move about 0.1 Å inwards.", "In HSE06 some of the charge is in a band at a charge of 0, so that state is left out.", "These further numbers aren't settled. A state at a charge of 0 isn't counted, since some of the charge is in a band. If it is counted, then by HSE06's own states, at +1, 0 and −1, (0/−1) lies 0.08 eV above the valence-band top. The energy of so spread a hole depends on the cell. At its one k-point, the perfect crystal's highest filled level lies 0.18 eV below the valence-band top, and the hole gains up to 0.12 eV by exchange with itself."]}, "run_times": {"this_property": ["Our DFT code, r²SCAN single point (8 atoms, 4×4×4 k-mesh): 6 s on 4 vCPUs (AMD EPYC).", "Our DFT code, HSE06 single point (8 atoms, 75 k-points): 30 s on 16 vCPUs (AMD EPYC).", "Our DFT code, r²SCAN single point with band energies (8 atoms, 5×5×5 k-mesh, bands at 4 k-points): 7 s on 4 vCPUs (AMD EPYC).", "Our DFT code, r²SCAN DFPT Γ-point phonons, permittivity and Born charges with their ground state (8 atoms, 128 k-points, 9×9×9 k-mesh for the density and further k-points of its own for the field's response): 80 s on 16 vCPUs (AMD EPYC).", "pydefect, finite-size charge corrections, 11 runs: 2 to 4 s each on 4 vCPUs, summing to 31 s.", "Its runs, timed or not, include those on the perfect crystal, and the semilocal search for the defect's structures."]}}